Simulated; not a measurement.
{"formula": "LiNp4O12", "space_group": "P-1", "property": "relaxed structure and formation energy", "method": {"name": "r²SCAN", "program": "dft", "known_error": "On compounds of Pa to Cm in our tests, with or without rVV10, it missed over 50 measured formation enthalpies by 0.07 to 0.08 eV per atom and 147 volumes by 2.2% on average."}, "notes": ["A learned potential took the relaxation's first steps, and DFT finished it. No distortion of lower symmetry was looked for, except any that an order of spins or orbitals brings, so the crystal may be unstable against one.", "The values with spin–orbit coupling rest on a further run, with no atom moved and the spins started along c. All the others leave it out. With Pa to Cm we haven't tested the coupling's effect on the formation energy against measurement, and it can differ much between functionals and between programs.", "The hull is built from a list of measured and predicted phases of these elements, in the same method. Most of those were relaxed by a learned potential and then loosely by DFT, which in a few left the potential's cell as it was.", "In our tests the cohesive energies of Th to Cm missed by up to 1 eV per atom.", "A label such as Np1 counts that element's sites, in the structure's order.", "The formation energy is relative to bcc Li, α-Np and O₂ molecules.", "Our list of phases has no other structure of this formula, so none was compared.", "A partly filled 5f shell has several states in r²SCAN, and a calculation can end in one that is up to 0.1 eV per atom above the lowest, with another gap and another ranking of the magnetic orders. An order of the 5f electrons can distort a crystal far more here than it really does: in our tests it strained a cubic one by 3.5%.", "The moments on neptunium are the spins alone, without the orbital moment, which opposes the spin and is usually as large or larger. The real moments on neptunium, and their order, may be quite different, or they may vanish.", "Neptunium has no stable isotope, so this crystal is radioactive.", "With spin–orbit coupling a gap in r²SCAN is usually too narrow, so it needn't be nearer the real one than the gap without.", "r²SCAN can choose the wrong magnetic order, or give one to a crystal that really has none."], "caution": "Some of these results are doubtful; see the notes after them.", "values": {"formation_energy_eV_per_atom": -2.974, "energy_above_hull_meV_per_atom": 29, "cohesive_energy_eV_per_atom": 6.1, "band_gap_eV": 0.82, "gap_is_direct": false, "least_direct_gap_eV": 0.96, "density_g_per_cm3": 7.27, "volume_Å3_per_atom": 15.42, "magnetic_order": "ferrimagnetic", "kind_of_order_is_decided_in_this_method": true, "net_moment_μB_per_formula_unit": 1.0, "formation_energy_with_spin_orbit_eV_per_atom": -3.019, "band_gap_with_spin_orbit_eV": 0.4, "dimensions_of_bonding": 3, "is_polar": false, "nearest_neighbours_Å": {"Np–O": 1.86, "Li–O": 2.1}, "neighbours": {"Li": "4 O (2 at 2.10 and 2 at 2.21 Å) [LiO₄ square]", "Np1": "6 O (2 at 1.89, 2 at 2.30 and 2 at 2.31 Å, the nearest two 180° apart) [NpO₆ octahedron, uneven bonds, angles 85 to 95°]", "Np2": "6 O (2 at 1.88, 2 at 2.08 and 2 at 2.28 Å) [NpO₆ octahedron, uneven bonds, angles 87 to 93°]", "Np3": "6 O (4 at 1.96 and 2 at 2.32 Å) [NpO₆ octahedron, uneven bonds]", "Np4": "6 O (2 at 1.86, 2 at 2.16 and 2 at 2.21 Å, the nearest two 180° apart) [NpO₆ octahedron, uneven bonds, angles 85 to 95°]", "O1, O4, O5 and O6": "2 Np (1 at 1.86 to 1.96 and 1 at 2.21 to 2.32 Å) (150 to 153° apart)", "O2": "2 Np at 2.08 and 2.16 Å and 1 Li at 2.21 Å", "O3": "2 Np at 1.96 and 2.30 Å and 1 Li at 2.10 Å"}, "shortest_distances_of_other_pairs_Å": {"Li–Np": 3.39}, "lowest_mixture_of_other_formulas": [{"formula": "NpO3", "space_group": "I4/mcm", "share_of_atoms": 0.588, "formation_energy_eV_per_atom": -2.971, "structure_is_by_analogy": true}, {"formula": "Np2O5", "space_group": "C2/c", "share_of_atoms": 0.206, "formation_energy_eV_per_atom": -3.315, "structure_is_from": "the Materials Project"}, {"formula": "Li2NpO4", "space_group": "Pnma", "share_of_atoms": 0.206, "formation_energy_eV_per_atom": -2.779, "structure_is_by_analogy": true}], "energy_above_that_mixture_meV_per_atom": 29}, "structure": {"cell": {"a": 6.789, "b": 7.01, "c": 7.064, "alpha": 109.94, "beta": 109.44, "gamma": 107.98}, "sites": [["Li", "1a", 0, 0, 0], ["Np", "1b", 0, 0, 0.5], ["Np", "1c", 0, 0.5, 0], ["Np", "1d", 0.5, 0, 0], ["Np", "1h", 0.5, 0.5, 0.5], ["O", "2i", 0.0905, 0.8142, 0.3211], ["O", "2i", 0.1795, 0.3805, 0.1912], ["O", "2i", 0.2012, 0.9948, 0.8305], ["O", "2i", 0.2775, 0.6819, 0.0115], ["O", "2i", 0.3204, 0.3205, 0.584], ["O", "2i", 0.4807, 0.8018, 0.7124]], "relaxed_in": "r²SCAN", "before_relaxation": {"source": "a calculated one from the Alexandria database", "space_group": "Immm", "cell": {"a": 8.044, "b": 8.122, "c": 8.131}, "sites": [["Li", "2a", 0, 0, 0], ["Np", "8k", 0.25, 0.25, 0.25], ["O", "8l", 0, 0.1914, 0.1945], ["O", "8m", 0.2947, 0, 0.2691], ["O", "8n", 0.2969, 0.2345, 0]]}}, "notes_on_the_results": {"notes": ["The crystal's relaxation began in space group Immm with 17 atoms in the primitive cell, and didn't keep that symmetry.", "Through its 4 O, Li shares corners with 8 Np. Through its 6 O, each Np shares corners with 2 Li and 6 Np (Np–O–Np 140 to 153°).", "Against the structure on which the magnetic orders were first compared, the lowest one's relaxation strains the crystal by up to 2.4% and shifts atoms by up to 0.23 Å.", "The band gap runs from the top of the valence bands at the zone-boundary point k = (0.5, 0, 0) in the majority spin to the bottom of the conduction bands at Γ in the other. The least direct gap within one spin lies at a point near k = (0.33, 0.35, −0.33). r²SCAN puts the filled 5f levels of neptunium too high and the empty ones too low, so the real gap may be much wider than r²SCAN's, as it was by 1.5 to 2 eV in our tests of three dioxides. Here k is in the reciprocal axes of the conventional cell."]}, "run_times": {"relaxation_and_ground_state": ["The learned potential PET-OMat, first guess at the structure, which DFT may not use (17 atoms): 6 s on 4 vCPUs (AMD EPYC).", "r²SCAN single point, 4 runs (17 atoms): from 27 s (72 k-points, light settings) to 2.6 min (96 k-points, spin-polarised, light settings) on 4 vCPUs (Intel Xeon), summing to 6.5 min.", "r²SCAN single point, 29 runs (spin-polarised): from 17 s (17 atoms, 72 k-points, light settings) to 10 min (34 atoms, 48 k-points, light settings) on 16 vCPUs, summing to 63 min.", "r²SCAN relaxation, 6 runs (spin-polarised): from 5.1 min (17 atoms, 192 k-points, 10 steps) to 68 min (34 atoms, 48 k-points, 18 steps) on 16 vCPUs (Intel Xeon), summing to 2.7 h.", "r²SCAN relaxation, 2 runs (spin-polarised): 35 min (17 atoms, 192 k-points, 25 steps) and 69 min (34 atoms, 96 k-points, 23 steps) on 32 vCPUs (Intel Xeon).", "r²SCAN relaxation, with its SCF unconverged, 2 runs (spin-polarised): 8.9 min (34 atoms, 96 k-points) and 22 min (17 atoms, 192 k-points, 9 steps) on 16 vCPUs (Intel Xeon).", "r²SCAN single point with band energies, 3 runs (17 atoms, spin-polarised): from 85 s (48 k-points, bands at 17 k-points) to 3.2 min (180 k-points, bands at 260 k-points) on 16 vCPUs (Intel Xeon), summing to 6.7 min.", "r²SCAN+SOC single point with band energies, 2 runs (17 atoms, 48 k-points): 4.8 min (bands at 17 k-points) and 35 min (with a search for the band edges over many further k-points) on 16 vCPUs (Intel Xeon).", "Together these used 137 vCPU-hours."]}}